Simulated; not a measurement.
{"series": "Co on C's site in 4H-SiC, at each charge, as a scatterer of heat", "what_changes": "the charge", "about": "These values are gathered from the members' own records, and the series may have further members that aren't given here. A pair of members is compared in the methods that have both. The methods disagree on it if two put it in opposite orders, each by more than any stated margin, and it's otherwise too close to tell if one is within that margin. Signs are counted likewise. A percentage is null where the mean size is within the margin. Agreement between methods doesn't show that they're right.", "quantities": [{"quantity": "the thermal resistivity that 1e20 defects per cm³ add at 300 K, in m K/kW", "methods_and_checks": ["Each value is from VASP's force constants in that method, our T-matrix for one defect, and phono3py's Boltzmann equation, with our own sum over the three lowest branches. HSE06 and PBEsol take part of their force constants from r²SCAN, so the three aren't independent. Scattering by free carriers is left out, and for dopants that give them the measured added resistivity is typically four times r²SCAN's. For other impurities r²SCAN's is typically off by a factor of 1.6, either way. Both missed our pass mark of 1.5. Defects nearly always lower the conductivity, so the tally of signs says little here."], "members": [{"member": "a charge of +1", "note": "It's rough in PBEsol, for a reason that its own record gives. It's at 2a (0, 0, 0.1874). In r²SCAN the guest has moved 1.2 Å off the site of the C that it replaces, so it isn't a plain substitution, and is more like an interstitial beside a vacancy.", "r²SCAN": 5.59, "HSE06": 5.71, "PBEsol": 6.33}, {"member": "a charge of −1", "note": "It's at 2a (0, 0, 0.1874). In r²SCAN the guest has moved 1.6 Å off the site of the C that it replaces, so it isn't a plain substitution, and is more like an interstitial beside a vacancy.", "r²SCAN": 4.94, "HSE06": 4.8, "PBEsol": 5.66}], "agreement": {"all methods": {"on_each_member's_sign": {"agree": 2, "disagree": 0}, "on_each_pair's_order": {"agree": 1, "disagree": 0}}, "HSE06 against r²SCAN": {"on_each_member's_sign": {"agree": 2, "disagree": 0}, "on_each_pair's_order": {"agree": 1, "disagree": 0}, "mean_difference": -0.01, "mean_absolute_difference_as_percent_of_the_mean_size": 2.5, "mean_absolute_difference_in_changes_between_members_as_percent_of_their_mean_size": 40.0}, "PBEsol against r²SCAN": {"on_each_member's_sign": {"agree": 2, "disagree": 0}, "on_each_pair's_order": {"agree": 1, "disagree": 0}, "mean_difference": 0.73, "mean_absolute_difference_as_percent_of_the_mean_size": 13.9, "mean_absolute_difference_in_changes_between_members_as_percent_of_their_mean_size": 3.1}}}, {"quantity": "the fall in the conductivity, as a mean over directions, at 300 K with 1e20 defects per cm³, in per cent", "methods_and_checks": ["Each value is from VASP's force constants in that method, our T-matrix for one defect, and phono3py's Boltzmann equation, with our own sum over the three lowest branches. HSE06 and PBEsol take part of their force constants from r²SCAN, so the three aren't independent. Scattering by free carriers is left out, and for dopants that give them the measured added resistivity is typically four times r²SCAN's. For other impurities r²SCAN's is typically off by a factor of 1.6, either way. Both missed our pass mark of 1.5. Defects nearly always lower the conductivity, so the tally of signs says little here."], "members": [{"member": "a charge of +1", "note": "It's rough in PBEsol, for a reason that its own record gives. It's at 2a (0, 0, 0.1874). In r²SCAN the guest has moved 1.2 Å off the site of the C that it replaces, so it isn't a plain substitution, and is more like an interstitial beside a vacancy.", "r²SCAN": 69.7, "HSE06": 72.2, "PBEsol": 72.4}, {"member": "a charge of −1", "note": "It's at 2a (0, 0, 0.1874). In r²SCAN the guest has moved 1.6 Å off the site of the C that it replaces, so it isn't a plain substitution, and is more like an interstitial beside a vacancy.", "r²SCAN": 67.0, "HSE06": 68.5, "PBEsol": 70.1}], "agreement": {"margin": 1.0, "all methods": {"on_each_member's_sign": {"agree": 2, "disagree": 0}, "on_each_pair's_order": {"agree": 1, "disagree": 0}}, "HSE06 against r²SCAN": {"on_each_member's_sign": {"agree": 2, "disagree": 0}, "on_each_pair's_order": {"agree": 1, "disagree": 0}, "mean_difference": 2.0, "mean_absolute_difference_as_percent_of_the_mean_size": 2.9, "mean_absolute_difference_in_changes_between_members_as_percent_of_their_mean_size": 37.0}, "PBEsol against r²SCAN": {"on_each_member's_sign": {"agree": 2, "disagree": 0}, "on_each_pair's_order": {"agree": 1, "disagree": 0}, "mean_difference": 2.9, "mean_absolute_difference_as_percent_of_the_mean_size": 4.2, "mean_absolute_difference_in_changes_between_members_as_percent_of_their_mean_size": 14.8}}}, {"quantity": "the guest's mean stiffness against being moved alone, as a change in per cent from that of the atom that it replaces", "methods_and_checks": ["Each value is from VASP's force constants in that method, our T-matrix for one defect, and phono3py's Boltzmann equation, with our own sum over the three lowest branches. HSE06 and PBEsol take part of their force constants from r²SCAN, so the three aren't independent. Scattering by free carriers is left out, and for dopants that give them the measured added resistivity is typically four times r²SCAN's. For other impurities r²SCAN's is typically off by a factor of 1.6, either way. Both missed our pass mark of 1.5."], "members": [{"member": "a charge of +1", "note": "It's rough in PBEsol, for a reason that its own record gives. It's at 2a (0, 0, 0.1874). In r²SCAN the guest has moved 1.2 Å off the site of the C that it replaces, so it isn't a plain substitution, and is more like an interstitial beside a vacancy.", "r²SCAN": -25.0, "HSE06": -27.0, "PBEsol": -27.0}, {"member": "a charge of −1", "note": "It's at 2a (0, 0, 0.1874). In r²SCAN the guest has moved 1.6 Å off the site of the C that it replaces, so it isn't a plain substitution, and is more like an interstitial beside a vacancy.", "r²SCAN": -11.0, "HSE06": -10.0, "PBEsol": -12.0}], "agreement": {"margin": 2.0, "all methods": {"on_each_member's_sign": {"agree": 2, "disagree": 0}, "on_each_pair's_order": {"agree": 1, "disagree": 0}}, "HSE06 against r²SCAN": {"on_each_member's_sign": {"agree": 2, "disagree": 0}, "on_each_pair's_order": {"agree": 1, "disagree": 0}, "mean_difference": -0.5, "mean_absolute_difference_as_percent_of_the_mean_size": 8.3, "mean_absolute_difference_in_changes_between_members_as_percent_of_their_mean_size": 21.4}, "PBEsol against r²SCAN": {"on_each_member's_sign": {"agree": 2, "disagree": 0}, "on_each_pair's_order": {"agree": 1, "disagree": 0}, "mean_difference": -1.5, "mean_absolute_difference_as_percent_of_the_mean_size": 8.3, "mean_absolute_difference_in_changes_between_members_as_percent_of_their_mean_size": 7.1}}}]}